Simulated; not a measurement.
{"formula": "Ti2CrRu", "space_group": "P4/mmm", "property": "electric field gradients and quadrupole couplings", "method": {"name": "r²SCAN", "program": "dft", "known_error": "In our tests on 74 crystals, none a known magnet or with a U, 83 quadrupole couplings lay typically 10% from the measured ones, but small ones can be far off, and in four salts with nearly degenerate d orbitals Fe's Mössbauer splittings were mostly 1.6 to 3 times too large."}, "notes": ["The gradients are for atoms at rest. Vzz is the tensor's principal value of largest size. A coupling is the size of eQVzz/h, for the isotope's tabulated quadrupole moment Q (Stone, IAEA, INDC(NDS)-0833, 2021).", "The gradients are those of the magnetic state, whose order, uneven filling of the orbitals or slight distortion can give a site a gradient or an asymmetry that the structure's symmetry forbids. Where it makes a site's atoms differ, the largest is given. An NQR line leaves out the hyperfine field of that order, which would split it.", "The remaining notes are on the crystal's structure and ground state.", "r²SCAN puts the magnetic metals Cr, Fe and Co too low in energy beside many of their compounds, so one that has been made can seem unstable, most of all where that element is among its competing phases.", "r²SCAN can give a metal moments that are too large, or that the real one lacks, and can choose the wrong order."], "caution": "Some of these results are doubtful; see the notes after them.", "structure": {"cell": {"a": 4.35, "c": 3.068}, "sites": [["Ti", "2e", 0, 0.5, 0.5], ["Cr", "1a", 0, 0, 0], ["Ru", "1c", 0.5, 0.5, 0]], "relaxed_in": "r²SCAN", "starting_structure": "a calculated one from the Alexandria database"}, "values": {"sites": {"Ti": {"Vzz_1e21_V_per_m2": -1.88, "asymmetry": 0.52, "Vzz_axis": "at right angles to c", "isotope": "49Ti", "quadrupole_coupling_size_MHz": 11.2, "highest_NQR_line_MHz": 2.34}, "Cr": {"Vzz_1e21_V_per_m2": -0.82, "asymmetry": 0.0, "isotope": "53Cr", "quadrupole_coupling_size_MHz": 2.97, "highest_NQR_line_MHz": 1.48}, "Ru": {"Vzz_1e21_V_per_m2": 1.15, "asymmetry": 0.0, "isotope": "101Ru", "quadrupole_coupling_size_MHz": 12.8, "highest_NQR_line_MHz": 3.83}}}, "ground_state": {"method": "r²SCAN", "program": "dft", "energy_above_hull_meV_per_atom": 50, "magnetic_order": "ferromagnetic"}, "notes_on_the_results": {"notes": ["At Cr and Ru, a coarser mesh of k-points may change the gradient by up to a quarter, or by 0.04 × 10²¹ V/m² where it is small."]}, "run_times": {"this_property": ["r²SCAN single point with electric field gradients, 2 runs (4 atoms, spin-polarised): 22 s (6,664 k-points) and 50 s (16,848 k-points) on 16 vCPUs (AMD EPYC)."]}}